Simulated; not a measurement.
{"formula": "La5ZnPb3", "space_group": "P6_3/mcm", "property": "Bader charges", "method": {"name": "r²SCAN, with Bader's analysis of the density", "program": "our DFT code", "known_error": "In our tests on over 100 crystals, our DFT code's and VASP's mean charges of an element differed by 0.01 e in the median, and by about 0.3 e at most, in perchlorates, where our DFT code's match a calculation with all the electrons."}, "notes": ["Sites are numbered by element in the order of the structure's list, and are given only where an element's atoms differ by 0.05 e or more.", "A Bader charge is not an oxidation state: in a salt it's usually smaller, and in an alloy it also counts how the atoms share the space.", "Our own script averages the atoms' charges, and gives any maximum of the density on a bond between two like atoms of a non-metal or metalloid to those atoms.", "Electrons between the atoms, as in an electride, count as an atom's unless the density has a maximum there.", "The values leave out spin–orbit coupling.", "The remaining notes are on the crystal's structure and ground state.", "r²SCAN can give a metal moments that are too large, or that the real one lacks, and can choose the wrong order."], "values": {"mean_charges_e": {"La": 1.22, "Zn": -0.82, "Pb": -1.76}, "charges_of_unlike_sites_e": {"La1": 1.07, "La2": 1.32}, "mean_basin_volumes_Å3": {"La": 26.9, "Zn": 26.9, "Pb": 43.4}}, "structure": {"cell": {"a": 9.834, "c": 6.955}, "sites": [["La", "4d", "1/3", "2/3", 0], ["La", "6g", 0.2696, 0, 0.25], ["Zn", "2b", 0, 0, 0], ["Pb", "6g", 0.6235, 0, 0.25]], "relaxed_in": "r²SCAN", "starting_structure": "a calculated one from the Materials Project"}, "ground_state": {"method": "r²SCAN", "program": "our DFT code", "energy_above_hull_meV_per_atom": 38, "magnetic_order": "ferromagnetic"}, "run_times": {"this_property": ["Our DFT code, r²SCAN single point with Bader charges (18 atoms, 252 k-points, spin-polarised): 76 s on 16 vCPUs (AMD EPYC)."]}}